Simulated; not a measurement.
{"formula": "Ba2LaAlTe5", "space_group": "Cmc2_1", "property": "surface energy and band edges", "of": {"face": "(1 0 0)", "termination": "half a plane of Ba2LaAlTe5, with Ba2LaAlTe5 at 2.28 Å beneath it as cut"}, "method": {"name": "r²SCAN+rVV10 on a slab, with HSE06 for the band edges that are marked so", "program": "dft", "known_error": "In our tests on ten faces, ionisation energies were on average 0.4 eV off in HSE06 and 0.8 in r²SCAN, and up to 1.1 and 1.7 too low (MgO), and seven faces' affinities 0.3 and 0.4 eV off on average, and up to 0.9 and 1.2; the surface energy is untested."}, "notes": ["The band edges are the crystal's own, and leave out the face's states in the gap.", "The cut leaves half of one plane on each side, and a face that ends in a whole plane can have very different values.", "The slab is bare and stoichiometric. A learned potential (PET-OMat) chose its cut and starting positions, from which r²SCAN+rVV10 relaxed it, with its middle held. A reconstruction may have been missed.", "The remaining notes are on the crystal's structure and ground state.", "The gap in r²SCAN+rVV10 is typically 20 to 30% too narrow, by our tests.", "With spin–orbit coupling a gap in r²SCAN+rVV10 is usually too narrow, so it needn't be nearer the real one than the gap without."], "values": {"surface_energy_J_per_m2": 0.7, "ionisation_energy_eV": 4.7, "electron_affinity_eV": 3.37, "ionisation_energy_hse06_eV": 4.88, "electron_affinity_hse06_eV": 3.24, "gap_at_face_eV": 1.15, "filled_surface_states_above_valence_top_eV": 0.18, "tensile_surface_stress_averaged_over_directions_N_per_m": 0.2, "outer_atoms_move_out_from_slab_middle_A": {"Te": {"least": -0.16, "greatest": 0.33}, "Al": -0.57, "Ba": -0.19, "La": -0.28}}, "structure": {"cell": {"a": 4.556, "b": 20.293, "c": 14.33}, "sites": [["Ba", "4a", 0, 0.1202, 0], ["Ba", "4a", 0, 0.1218, 0.3522], ["La", "4a", 0, 0.2001, 0.6579], ["Al", "4a", 0, 0.442, 0.268], ["Te", "4a", 0, 0.0348, 0.6665], ["Te", "4a", 0, 0.299, 0.0056], ["Te", "4a", 0, 0.3159, 0.3202], ["Te", "4a", 0, 0.3533, 0.6757], ["Te", "4a", 0, 0.4977, 0.9256]], "relaxed_in": "r²SCAN+rVV10", "starting_structure": "a calculated one from the Alexandria database", "slab": {"atoms": 144, "thickness_A": 18.2, "surface_cell": {"a": 14.33, "b": 20.29, "gamma": 90.0}}}, "ground_state": {"method": "r²SCAN+rVV10", "program": "dft", "energy_above_hull_meV_per_atom": 14, "magnetic_order": "none"}, "notes_on_the_results": {"notes": ["The cut breaks 8.3 Ba–Te (3.44 to 3.68 Å), 2.8 La–Te (3.15 to 3.27 Å) and 1.4 Al–Te (2.74 Å) bonds per nm², besides 0.7 Ba–Te (4.15 Å) contacts, for the two new faces together.", "The values leave out spin–orbit coupling, which takes the crystal's gap from 1.33 to 1.13 eV, and can move both band edges.", "Another cut of this face gives 0.73 J/m²."]}, "run_times": {"this_property": ["The learned potential PET-OMat, first guess at the structure, which DFT may not use (18 atoms): 8 s on 4 vCPUs (Intel Xeon).", "The learned potential PET-OMat, screening and relaxations of candidate slabs, 4 runs (at most 128 atoms): from 52 s (1 face) to 6.1 min (14 faces) on 16 vCPUs, summing to 11 min.", "r²SCAN+rVV10 relaxation in a fixed cell, 8 runs (cell with vacuum): from 57 s (36 atoms, 8 k-points, 6 steps) to 4.7 min (144 atoms, 2 k-points, 7 steps) on 16 vCPUs, summing to 17 min.", "r²SCAN+rVV10 single point, 26 runs: from 9 s (18 atoms, 22 k-points) to 8.3 min (72 atoms, 36 k-points, cell with vacuum) on 16 vCPUs (AMD EPYC), summing to 38 min.", "r²SCAN+rVV10 single point, 2 runs (18 atoms): 32 s (20 k-points) and 42 s (30 k-points) on 4 vCPUs.", "r²SCAN+rVV10 single point with band energies, 4 runs (cell with vacuum): from 2.6 min (54 atoms, 14 k-points, bands at 18 k-points) to 10 min (144 atoms, 2 k-points, bands at 9 k-points) on 16 vCPUs (AMD EPYC), summing to 26 min.", "r²SCAN+rVV10 single point with band energies, 2 runs (18 atoms, bands at 1 k-point): 21 s (10 k-points) and 27 s (24 k-points) on 4 vCPUs.", "HSE06 single point (18 atoms, 24 k-points): 40 s on 32 vCPUs (AMD EPYC).", "HSE06 single point, 4 runs (cell with vacuum): from 2.7 min to 3.3 min (both of those: 90 atoms, 1 k-point) on 16 vCPUs (AMD EPYC), summing to 12 min.", "Together these used 28 vCPU-hours.", "These runs were for 8 cuts of its faces together."]}}